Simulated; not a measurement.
{"formula": "CsReH2Br8", "space_group": "C2/m", "property": "plasma frequency and Fermi velocity", "method": {"name": "r²SCAN+rVV10", "program": "The DFT code and BoltzTraP2 26.3.1", "known_error": "In our tests on 28 metals, its plasma frequencies missed the measured ones by 13% in the median and were mostly too high, most of all in the magnets Fe and FeSn, at 1.7 and 2.6 times the measured."}, "notes": ["BoltzTraP2 interpolated the bands from 428 irreducible k-points. The sums over the Fermi surface are at 300 K, without spin–orbit coupling. The plasma frequency is Drude's, unscreened. All electrons are taken to have one mean free path λ, which isn't calculated. Correlations that make electrons heavier are left out.", "These are the figures of the magnetic order that is given, and can change much with that order.", "The remaining notes are on the crystal's structure and ground state.", "Without a U, r²SCAN+rVV10 can turn an insulating oxide or halide with moments into a metal.", "The magnetic orders were compared without spin–orbit coupling, which is strong on Re, and can change which is lowest.", "r²SCAN+rVV10 can give a metal moments that are too large, or that the real one lacks, and can choose the wrong order."], "caution": "The crystal's structure or ground state is in some doubt; see the notes after the results.", "values": {"plasma_frequency_eV": 0.86, "rms_fermi_velocity_1e5_m_per_s": 1.79, "resistivity_times_mean_free_path_1e-16_ohm_m2": 130, "lowest_plasma_frequency_eV": 0.36, "highest_plasma_frequency_eV": 1.13, "resistivity_times_mean_free_path_along_best_axis_1e-16_ohm_m2": 77.2, "resistivity_times_mean_free_path_along_worst_axis_1e-16_ohm_m2": 465, "spin_polarisation_of_current_percent": 100}, "structure": {"cell": {"a": 11.009, "b": 7.053, "c": 9.507, "beta": 105.22}, "sites": [["Cs", "2a", 0, 0, 0], ["Re", "2c", 0, 0, 0.5], ["H", "4i", 0.2876, 0, 0.7645], ["Br", "4i", 0.2294, 0, 0.5182], ["Br", "4i", 0.3253, 0, 0.9242], ["Br", "8j", 0.0328, 0.2517, 0.688]], "relaxed_in": "r²SCAN+rVV10", "starting_structure": "a calculated one from the Alexandria database"}, "ground_state": {"method": "r²SCAN+rVV10", "program": "dft", "energy_above_hull_meV_per_atom": 36, "magnetic_order": "ferromagnetic", "kind_of_order_is_decided_in_this_method": false}, "notes_on_the_results": {"notes": ["The plasma frequency is 1.13 eV along b, 0.91 along a and 0.36 normal to the ab plane, with a root mean square of 0.86.", "The resistivity times λ is 77.2 × 10⁻¹⁶ Ω m² along b, 125 along a and 465 normal to the ab plane, with a harmonic mean of 130.", "The mean plasma frequency is 0.86 eV for the majority spin and 0.00 eV for the minority spin, which add in squares. In these sums the two spins have 0.26 and 0.00 states per eV and atom. With one relaxation time, the current's spin polarisation is 100%, in favour of the majority spin.", "The remaining notes are on the crystal's structure and ground state.", "The magnetic order is undecided, since the lowest states are too close to rank with confidence.", "The ground state's Fermi level lies about 0.5 eV below a gap of about 0.5 eV, with 1 hole between them for every 12 atoms.", "Spin–orbit coupling takes the ground state's density of states at the Fermi level from 0.27 to 0.21 per eV per atom."]}, "run_times": {"this_property": ["r²SCAN+rVV10 single point with band energies, 5 runs (12 atoms, 240 k-points, spin-polarised): from 22 s (bands at 72 k-points) to 61 s (bands at 320 k-points) on 16 vCPUs, summing to 3.4 min.", "BoltzTraP2, band interpolation and Boltzmann transport, 3 runs (12 atoms, 5 bands): from 2 s (72 irreducible k-points) to 2 s (428 irreducible k-points) on 4 vCPUs (AMD EPYC), summing to 6 s.", "Together these used 55 vCPU-minutes."]}}